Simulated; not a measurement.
{"what": "The passage of one Ir atom through monolayer 1H-MoSe₂ with one Se vacancy in the upper face.", "series": ["Metals through monolayer 1H-MoSe₂ with one Se vacancy in the upper face (the metal changes)", "Ir through openings in monolayer 1H-MoSe₂ (the opening changes)", "Ir through sheets with one chalcogen vacancy in the upper face (the sheet changes)"], "method": "Plane-wave PAW DFT in our DFT code, with a smooth cutoff about 570 eV, Gaussian smearing of 0.01 eV, a dipole correction and a search for lower electronic states at each minimum and top. Structures, and every value that names no other method, are from r²SCAN+rVV10 on Γ alone, at its own lattice constant. The values of HSE06+rVV10, rev-vdW-DF2, RPBE are single points at those structures, and not their own minima or saddles. HSE06's rVV10 has our DFT code's own fitted damping. RPBE has no dispersion. VASP 6.6.1 repeated r²SCAN+rVV10's single points with its own PAW datasets, at 600 eV. Each value under energies includes the change that r²SCAN+rVV10 gave on a Γ-centred 3×3 k-mesh. The periodic cell is neutral, with one guest, and the sheet free-standing, with no substrate, metal film or field. Energies are static, with no zero-point or thermal terms, and with collinear spin and no spin–orbit coupling.", "search": "The learned potential PET-MAD-S 1.6 proposed the structures: it dropped the atom on up to ten spots of each face (or of one, where they're alike) and put it at 16 random places in the sheet, all within 2.5 Å of the defect's middle, and relaxed 14 ways through, of which 1 had its minima relaxed in DFT. The minima and tops given here were then relaxed in r²SCAN+rVV10, with every atom free and the cell fixed, the tops by a climbing elastic band. The atom was also dropped into the widest channel in r²SCAN+rVV10 itself. The path is the lowest over all those hops, which may be joined through copies by symmetry. Hops that looked far lower than the highest weren't climbed. No path was tried on which the atom stays behind in place of one of the sheet's, so a lower route may exist.", "lab_check": "The barriers are unchecked, as we found no measured one for a metal's passage through a known opening. Against related measurements, mostly on supported sheets or bulk crystals, r²SCAN+rVV10 missed two of our marks. Taking a top under the free atom's energy plus 0.3 eV as passable, it gave 4 of 5 reported outcomes (3 of them inferred with DFT's help), but not the only one that was blocked, Au at bilayer silica. For K on graphene it gave a binding 46% (0.46 eV) stronger, and a height just over 7% lower, than those on graphite, against marks of 25% and 7%. It met our marks on 6 bond lengths in graphene's holes (1.2% off on average; 4 are EXAFS fits of N-doped carbon powders) and on adatoms' sites and magnetism (5 of 6 right, but not Co's site).", "known_errors": "The search can miss a lower path or minimum. A second one, with other random starts and twice the effort, moved 5 of 58 random cases' barriers by over 0.1 eV: one down by 0.4 eV (53%), and four up by 8 to 14%. Another learned potential led DFT to a barrier over 0.1 eV lower in 2 of 27 (by 4 to 5%), and to such a deeper minimum in 1 of 28 (by 7% of its binding). Cells about twice as large moved 10 barriers by 0.05 eV on average (1.5% of their mean, but 45% of the smallest), and their binding energies by up to 7%, though the cases that depend most on the k-mesh weren't among them. In 4 cases VASP, on the same structures, differed by up to 0.02 eV in the barrier (at most 8%) and up to 0.13 eV in the binding energy (29% of that one).", "definitions": "A minimum counts if the guest has pulled none of the sheet's atoms from its place and lies within 3.3 Å of the defect's axis, or else only where no other was found. A landing is the lowest such one that an atom dropped from that side relaxed into, which can lie within the sheet, or at which the proposed paths stopped at over 2.2 Å from the middle on that side, if the way from there has the same top. A barrier is the path's top over that landing, so it leaves out the energy to get away again afterwards. The binding energy is the free atom's and the empty sheet's, less that of the deepest minimum that counts, which needn't lie on the path. A height is over the sheet's middle plane, as that lies about the atom. The solid metal is fcc Ir.", "empty_sheet": {"cell": "Mo27Se53", "unstrained_lattice_constant_A": 3.304, "faces_are_alike": false, "widest_straight_channel_radius_to_the_nuclei_A": 1.83, "cell_moment_muB": {"r²SCAN+rVV10": 0.0, "HSE06+rVV10": 0.0, "rev-vdW-DF2": 0.0, "RPBE": 0.0, "r²SCAN+rVV10 in VASP": 0.0}, "highest_filled_and_lowest_empty_level_from_the_upper_vacuum_eV": {"r²SCAN+rVV10": [-5.6, -4.42], "HSE06+rVV10": [-5.84, -4.23]}, "about": "This is the lowest form that was found from starts near the plain cut. One whose atoms have hopped to other sites could be lower.", "largest_move_as_the_opening_relaxed_A": 0.16}, "free_atom_moment_muB": {"r²SCAN+rVV10": 3.0, "HSE06+rVV10": 3.0, "rev-vdW-DF2": 3.0, "RPBE": 3.0, "r²SCAN+rVV10 in VASP": 3.0}, "outcome": "On the way from below the atom meets a trap, out of which it has to climb about 1.1 eV in r²SCAN+rVV10, more than the barrier from that side.", "energies": {"barrier_from_above_eV": {"r²SCAN+rVV10": 3.16, "HSE06+rVV10": 3.21, "rev-vdW-DF2": 3.16, "RPBE": 2.99}, "barrier_from_below_eV": {"r²SCAN+rVV10": 0.41, "HSE06+rVV10": 0.42, "rev-vdW-DF2": 0.45, "RPBE": 0.58, "r²SCAN+rVV10 in VASP": 0.42}, "binding_energy_eV": {"r²SCAN+rVV10": 5.73, "HSE06+rVV10": 5.65, "rev-vdW-DF2": 5.94, "RPBE": 4.68}, "top_over_the_free_atom_eV": {"r²SCAN+rVV10": -2.57, "HSE06+rVV10": -2.44, "rev-vdW-DF2": -2.78, "RPBE": -1.69, "r²SCAN+rVV10 in VASP": -2.53}, "deepest_minimum_over_the_solid_metal_eV": {"r²SCAN+rVV10": 1.85}, "top_over_the_solid_metal_eV": {"r²SCAN+rVV10": 5.01}, "deepest_minimum_over_an_adatom_on_the_perfect_sheet_eV": {"r²SCAN+rVV10": -2.83, "HSE06+rVV10": -2.84, "rev-vdW-DF2": -2.78, "RPBE": -2.49}, "top_over_an_adatom_on_the_perfect_sheet_eV": {"r²SCAN+rVV10": 0.33, "HSE06+rVV10": 0.36, "rev-vdW-DF2": 0.38, "RPBE": 0.5}}, "agreement": {"barrier_from_above": "The 4 functionals span 0.22 eV (7% of r²SCAN+rVV10's value), and agree on the sign.", "binding_energy": "The 4 functionals span 1.26 eV (22% of r²SCAN+rVV10's value), and agree on the sign.", "top_over_the_free_atom": "The 4 functionals span 1.09 eV (42% of r²SCAN+rVV10's value), and agree on the sign."}, "rates": {"about": "log₁₀ of the passages a second of an atom at the upper landing, by Arrhenius's law with an assumed, and not calculated, attempt frequency of 10¹³ per second. It leaves out getting away on the far side, and the atom's leaving by easier ways.", "at_100_C": {"r²SCAN+rVV10": -29.7, "HSE06+rVV10": -30.4, "rev-vdW-DF2": -29.7, "RPBE": -27.4, "spread_in_decades": 3.0}, "at_400_C": {"r²SCAN+rVV10": -10.7, "HSE06+rVV10": -11.0, "rev-vdW-DF2": -10.7, "RPBE": -9.4, "spread_in_decades": 1.6}}, "landing_from_above": {"height_A": 1.6, "nearest_neighbours_A": {"Mo": [2.5, 2.5, 2.55]}, "guest_hirshfeld_moment_muB": 0.62, "guest_bader_charge_e": -0.46, "largest_move_of_a_sheet_atom_A": 0.15, "cell_moment_muB": {"r²SCAN+rVV10": 1.0, "HSE06+rVV10": 1.0, "rev-vdW-DF2": 1.0, "RPBE": 1.0}, "highest_filled_and_lowest_empty_level_from_the_upper_vacuum_eV": {"r²SCAN+rVV10": [-5.17, -4.73], "HSE06+rVV10": [-5.54, -4.4]}}, "landing_from_below": {"height_A": -2.7, "nearest_neighbours_A": {"Se": [2.32, 2.32, 2.37], "Mo": [2.68]}, "guest_hirshfeld_moment_muB": 0.59, "guest_bader_charge_e": -0.06, "largest_move_of_a_sheet_atom_A": 0.31, "cell_moment_muB": {"r²SCAN+rVV10": 1.0, "HSE06+rVV10": 1.0, "rev-vdW-DF2": 1.0, "RPBE": 1.0, "r²SCAN+rVV10 in VASP": 1.0}, "highest_filled_and_lowest_empty_level_from_the_upper_vacuum_eV": {"r²SCAN+rVV10": [-5.32, -4.83], "HSE06+rVV10": [-5.59, -4.52]}}, "top_of_the_path": {"height_A": -1.58, "nearest_neighbours_A": {"Mo": [2.22, 3.02], "Se": [2.33, 2.34, 2.52]}, "guest_hirshfeld_moment_muB": 0.02, "guest_bader_charge_e": -0.23, "sheet_bonds_opened": ["Mo–Se from 2.49 to 3.59 Å", "Mo–Se from 2.51 to 3.70 Å"], "largest_move_of_a_sheet_atom_A": 0.77, "cell_moment_muB": {"r²SCAN+rVV10": 1.0, "HSE06+rVV10": 1.0, "rev-vdW-DF2": 1.0, "RPBE": 1.0, "r²SCAN+rVV10 in VASP": 1.0}, "highest_filled_and_lowest_empty_level_from_the_upper_vacuum_eV": {"r²SCAN+rVV10": [-5.27, -4.57], "HSE06+rVV10": [-5.56, -4.38]}, "energy_of_bending_the_sheet_alone_eV": 5.2}, "path": {"about": "From above to below, in r²SCAN+rVV10, without the finer mesh. Energies count from the landing from above, and the images' include the smearing's entropy.", "steps": [{"minimum_eV": 0.0, "height_A": 1.6, "nearest_neighbours_A": {"Mo": [2.5, 2.5, 2.55]}}, {"hop": "climbed", "top_eV": 2.64, "images_height_A": [1.6, 1.44, 1.3, 1.3, 1.0, 0.56, 0.21, 0.05], "images_eV": [0.0, 0.08, 0.43, 1.68, 2.4, 2.64, 2.28, 2.18], "images_cell_moment_muB": [1.0, 1.0, 1.0, 1.0, 1.0, 1.0, 1.0, 1.0]}, {"minimum_eV": 2.18, "height_A": 0.05, "nearest_neighbours_A": {"Mo": [2.34, 2.52, 2.68], "Se": [2.39, 2.41, 2.58]}}, {"hop": "climbed", "top_eV": 3.11, "images_height_A": [0.05, -0.29, -0.69, -0.85, -1.32, -1.58, -1.84, -1.55, -1.18], "images_eV": [2.18, 2.31, 2.74, 2.77, 2.47, 3.11, 2.82, 2.34, 2.05], "images_cell_moment_muB": [1.0, 1.0, 1.0, 1.0, 1.0, 1.0, 1.0, 1.0, 1.0], "its_dips_relaxed": [{"minimum_eV": 2.45, "height_A": -1.34, "nearest_neighbours_A": {"Mo": [2.25, 2.72, 2.73], "Se": [2.33, 2.38, 2.56]}}]}, {"minimum_eV": 2.05, "height_A": -1.18, "nearest_neighbours_A": {"Mo": [2.21, 2.78, 2.79], "Se": [2.35, 2.35, 2.77]}}, {"hop": "climbed", "top_eV": 3.03, "images_height_A": [-1.18, -1.36, -1.76, -2.27, -2.7], "images_eV": [2.05, 2.19, 2.48, 3.03, 2.75], "images_cell_moment_muB": [1.0, 1.0, 1.0, 1.0, 1.0]}, {"minimum_eV": 2.75, "height_A": -2.7, "nearest_neighbours_A": {"Se": [2.32, 2.32, 2.37], "Mo": [2.68]}}], "crosses_this_far_from_the_axis_A": 1.7}, "structures": {"about": "Cartesian positions in Å, from r²SCAN+rVV10, of the guest and of 24 of the sheet's atoms about its way.", "cell": [[14.866, 8.583, 0.0], [-14.866, 8.583, 0.0], [0.0, 0.0, 17.0]], "empty": ["Mo 3.26 -1.88 -0.04", "Mo 1.57 0.90 -0.10", "Se 3.19 0.00 1.62", "Se 3.29 0.02 -1.70", "Se -4.94 2.85 1.67", "Se -4.96 2.86 -1.64", "Mo -1.57 0.90 -0.10", "Se 0.00 0.00 -1.81", "Mo -3.29 3.79 0.00", "Se -1.60 2.76 1.62", "Se -1.66 2.84 -1.70", "Mo 0.00 3.77 -0.04", "Se 1.60 2.76 1.62", "Se 1.66 2.84 -1.70", "Mo 3.29 3.79 0.00", "Mo -3.26 -1.88 -0.04", "Se -1.59 -2.76 1.62", "Se -1.63 -2.86 -1.70", "Mo 0.00 -1.81 -0.10", "Se 1.59 -2.76 1.62", "Se 1.63 -2.86 -1.70", "Mo -4.93 0.95 0.00", "Se -3.19 0.00 1.62", "Se -3.29 0.02 -1.70"], "landing_from_above": ["Ir 0.00 0.08 1.56", "Mo 3.30 -1.89 -0.02", "Mo 1.71 0.94 -0.05", "Se 3.28 -0.01 1.65", "Se 3.33 0.00 -1.72", "Se -4.96 2.86 1.65", "Se -4.96 2.87 -1.66", "Mo -1.71 0.94 -0.06", "Se 0.00 -0.01 -1.70", "Mo -3.31 3.82 0.00", "Se -1.65 2.81 1.65", "Se -1.66 2.87 -1.68", "Mo 0.00 3.79 0.00", "Se 1.65 2.81 1.65", "Se 1.66 2.87 -1.68", "Mo 3.31 3.82 0.00", "Mo -3.30 -1.89 -0.02", "Se -1.64 -2.81 1.64", "Se -1.65 -2.88 -1.68", "Mo 0.00 -1.91 -0.04", "Se 1.64 -2.81 1.65", "Se 1.65 -2.88 -1.68", "Mo -4.96 0.95 -0.01", "Se -3.28 -0.01 1.65", "Se -3.33 0.00 -1.72"], "landing_from_below": ["Ir -1.75 1.01 -2.88", "Mo 3.26 -1.88 -0.03", "Mo 1.54 0.96 -0.13", "Se 3.15 0.02 1.60", "Se 3.31 0.04 -1.68", "Se -4.91 2.84 1.64", "Se -4.97 2.87 -1.67", "Mo -1.53 0.88 -0.21", "Se 0.14 -0.08 -1.97", "Mo -3.30 3.80 -0.04", "Se -1.57 2.71 1.51", "Se -1.62 3.09 -1.86", "Mo 0.05 3.80 -0.07", "Se 1.59 2.77 1.61", "Se 1.70 2.87 -1.73", "Mo 3.30 3.80 0.01", "Mo -3.27 -1.94 -0.07", "Se -1.60 -2.76 1.61", "Se -1.64 -2.91 -1.73", "Mo -0.06 -1.81 -0.13", "Se 1.56 -2.74 1.60", "Se 1.63 -2.89 -1.68", "Mo -4.94 0.96 -0.04", "Se -3.13 0.01 1.51", "Se -3.49 -0.14 -1.86"], "top_of_the_path": ["Ir -1.07 1.22 -1.60", "Mo 3.31 -1.92 -0.09", "Mo 1.64 0.77 -0.35", "Se 3.15 0.00 1.50", "Se 3.45 -0.05 -1.83", "Se -4.95 2.89 1.71", "Se -4.99 2.88 -1.61", "Mo -1.58 0.65 0.49", "Se 0.44 -0.44 -2.27", "Mo -3.37 3.90 0.01", "Se -1.62 2.87 1.60", "Se -1.82 3.39 -1.98", "Mo -0.06 3.87 -0.21", "Se 1.51 2.67 1.38", "Se 1.65 2.87 -1.85", "Mo 3.27 3.77 -0.10", "Mo -3.28 -1.88 0.04", "Se -1.52 -2.73 1.62", "Se -1.65 -2.88 -1.66", "Mo 0.10 -1.90 -0.17", "Se 1.64 -2.78 1.60", "Se 1.72 -3.02 -1.73", "Mo -4.92 0.98 0.06", "Se -3.44 -0.09 1.89", "Se -3.29 0.02 -1.71"]}, "run_times": ["relaxation with r²SCAN+rVV10 in our DFT code (3 atoms): 7 s on 8 vCPUs (AMD EPYC).", "starting structures, relaxed by the learned potential PET-MAD-S 1.6 (80 atoms): 46 s on 4 vCPUs (AMD EPYC).", "r²SCAN+rVV10 relaxations in our DFT code, with searches for lower electronic states, 24 runs (80 to 81 atoms): 147 to 1,329 s each on 16 vCPUs (AMD EPYC).", "a search for resting places and paths, by the learned potential PET-MAD-S 1.6 (81 atoms): 1,416 s on 8 vCPUs (AMD EPYC).", "r²SCAN+rVV10 climbing elastic band in our DFT code, with a search for lower electronic states at its top, 3 runs (81 atoms): 2,532 to 3,531 s each on 16 vCPUs (AMD EPYC).", "single points in our DFT code, with searches for lower electronic states, by r²SCAN+rVV10, rev-vdW-DF2, RPBE, 4 runs (1 to 81 atoms): 139 to 1,408 s each on 16 vCPUs (AMD EPYC).", "HSE06+rVV10 single point in our DFT code, started from r²SCAN+rVV10's, with searches for lower electronic states, 5 runs (1 to 81 atoms): 32 to 73 s each on one H200.", "single points in our DFT code, with searches for lower electronic states, by r²SCAN+rVV10 (80 atoms): 389 s on 16 vCPUs (AMD EPYC).", "single points in our DFT code, with searches for lower electronic states, by r²SCAN+rVV10, rev-vdW-DF2, RPBE (80 atoms): 947 s on 32 vCPUs (Intel Xeon).", "r²SCAN+rVV10 relaxation of the solid metal in our DFT code (1 atoms): 9 s on 8 vCPUs (AMD EPYC)."]}